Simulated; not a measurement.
{"formula": "Sr2MgRhO6", "space_group": "I4/m", "property": "orbital make-up of the electronic states", "method": {"name": "r²SCAN, with Löwdin's projections of the states", "program": "our DFT code", "known_error": "In our tests on 61 crystals, our DFT code and VASP agreed within 0.05 eV on a centre and 1 point on a share nine times in ten, but another choice of orbitals often changes a share by 10 to 60% of itself, and typically moves a centre by 0.1 eV, or by 0.3 for an early metal's d and 0.7 for a metal's p."}, "notes": ["Our DFT code projects the states on free atoms' orbitals, made orthogonal by Löwdin's method, and our own script averages over energy, so counts and shares are approximate.", "A shell's centre is the mean energy of the middle 80% of its filled states, over all its element's atoms, and its marks are the means around their 10% and 90% points. Its count includes its share of the bonds, so a formally empty shell has one too.", "What a shell has below the lowest energy that is counted, as in the 2s bands of N, O and F, is left out, so its count can be short.", "Energies are from the valence-band top, and states are counted down to −12 eV. A shell may have gaps between its marks, so its centre is a mean and needn't be a level. Weight in a distant band can pull a mark far out, and the centre too.", "The shares of the highest filled and the lowest empty state are means over any states that are degenerate with them. Those within 0.3 eV can differ, since a flatter band nearby can outweigh that state.", "The rest of the states lies in shells that aren't named, such as most elements' outer s, or in no orbital, as between the atoms. Most metals' empty p shells aren't projected on, so their neighbours' counts and shares take in part of that weight.", "The empty d shell of Sr is projected on for the shares, and not for the counts.", "The d shell of Sr is wide enough to take in part of the neighbours' states, so its weight in the filled states can be too high.", "The remaining notes are on the crystal's structure and ground state.", "r²SCAN can choose the wrong magnetic order, or give one to a crystal that really has none."], "caution": "The crystal's structure or ground state is in some doubt; see the notes after the results.", "values": {"filled_shells": {"Rh 4d": {"electrons_per_atom": 6.4, "centre_eV": -4.92, "lower_mark_eV": -6.1, "upper_mark_eV": -0.8}, "O 2p": {"electrons_per_atom": 5.1, "centre_eV": -2.11, "lower_mark_eV": -5.2, "upper_mark_eV": -0.4}}, "shares_within_0.3_eV_of_the_valence_band_top_percent": {"O 2p": 85, "Rh 4d": 11, "Sr 4d": 2, "the rest": 2}, "shares_within_0.3_eV_of_the_conduction_band_bottom_percent": {"Rh 4d": 46, "O 2p": 46, "Sr 4d": 4, "the rest": 3}, "shares_of_the_highest_filled_state_percent": {"O 2p": 95, "Sr 4d": 3, "the rest": 2}, "shares_of_the_lowest_empty_state_percent": {"Rh 4d": 52, "O 2p": 38, "Sr 4d": 6, "the rest": 4}}, "structure": {"cell": {"a": 5.534, "c": 7.922}, "sites": [["Sr", "4d", 0, 0.5, 0.25], ["Mg", "2a", 0, 0, 0], ["Rh", "2b", 0, 0, 0.5], ["O", "4e", 0, 0, 0.2576], ["O", "8h", 0.2241, 0.2914, 0]], "relaxed_in": "r²SCAN", "starting_structure": "a calculated one from the Alexandria database"}, "ground_state": {"method": "r²SCAN", "program": "our DFT code", "energy_above_hull_meV_per_atom": 0, "magnetic_order": "antiferromagnetic"}, "notes_on_the_results": {"notes": ["The remaining notes are on the crystal's structure and ground state.", "The crystal's relaxation began in space group P2_1/c with 20 atoms in the primitive cell, and ended within 0.03 Å of the higher symmetry of space group I4/m.", "Without a U, the gap in r²SCAN of a compound with moments on an open d shell can be several times too narrow.", "The ground state leaves out spin–orbit coupling, which is strong on Rh, and can change or remove the moments, and with them the order and any gap."]}, "run_times": {"this_property": ["Our DFT code, r²SCAN single point with density of states, 2 runs (40 atoms, 4×4×4 k-mesh, 7×7×7 k-mesh for the density of states, spin-polarised): 8.6 to 9.4 min each on 16 vCPUs (AMD EPYC).", "Of these, the runs added for the analysis of the shells (methods run: r²SCAN) used 2.5 vCPU-hours.", "Of these, the runs added for the analysis of the band edges (methods run: r²SCAN) used 2.3 vCPU-hours.", "A calculation may also rest on runs that weren't added for it."]}}